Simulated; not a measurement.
{"formula": "LiPbMnCl6", "space_group": "P-31c", "property": "electric field gradients and quadrupole couplings", "method": {"name": "r²SCAN+U (U = 1.7 eV on Mn)", "program": "dft", "known_error": "In our tests on 74 crystals, none a known magnet or with a U, 83 quadrupole couplings lay typically 10% from the measured ones, but small ones can be far off, and in four salts with nearly degenerate d orbitals Fe's Mössbauer splittings were mostly 1.6 to 3 times too large."}, "notes": ["The gradients are for atoms at rest. Vzz is the tensor's principal value of largest size. A coupling is the size of eQVzz/h, for the isotope's tabulated quadrupole moment Q (Stone, IAEA, INDC(NDS)-0833, 2021).", "Spin–orbit coupling is left out, which can move the gradients at and beside Pb. In our tests it moved some heavy elements' by next to nothing, and Bi's in Bi₂Se₃ by over half.", "We haven't compared a gradient at Pb with measurement, so the known error doesn't cover it.", "The gradients are those of the magnetic state, whose order, uneven filling of the orbitals or slight distortion can give a site a gradient or an asymmetry that the structure's symmetry forbids. Where it makes a site's atoms differ, the largest is given. An NQR line leaves out the hyperfine field of that order, which would split it.", "The remaining notes are on the crystal's structure and ground state.", "r²SCAN+U can choose the wrong magnetic order, or give one to a crystal that really has none."], "caution": "Some of these results are doubtful; see the notes after them.", "values": {"sites": {"Li": {"Vzz_1e21_V_per_m2": 0.0}, "Pb": {"Vzz_1e21_V_per_m2": -2.33, "asymmetry": 0.0}, "Mn": {"Vzz_1e21_V_per_m2": -0.11, "asymmetry": 0.0, "isotope": "55Mn", "quadrupole_coupling_size_MHz": 0.865, "highest_NQR_line_MHz": 0.259}, "Cl": {"Vzz_1e21_V_per_m2": 13.4, "asymmetry": 0.56, "Vzz_axis": "at 17° to its shortest bond (to Mn)", "isotope": "35Cl", "quadrupole_coupling_size_MHz": 26.4, "highest_NQR_line_MHz": 13.9}}}, "structure": {"cell": {"a": 6.433, "c": 12.224}, "sites": [["Li", "2c", "1/3", "2/3", 0.25], ["Pb", "2b", 0, 0, 0], ["Mn", "2d", "2/3", "1/3", 0.25], ["Cl", "12i", 0.0137, 0.3682, 0.6361]], "relaxed_in": "r²SCAN+U (U = 1.7 eV on Mn)", "starting_structure": "a calculated one from the Alexandria database"}, "ground_state": {"method": "r²SCAN+U", "program": "dft", "energy_above_hull_meV_per_atom": 43, "magnetic_order": "ferromagnetic"}, "notes_on_the_results": {"notes": ["By Löwdin's projections, Cl's p orbital along the axis of Vzz holds 1.70 electrons, and the two across it 1.92 each on average. These counts move charge from anions to cations, so they compare only between sites with like neighbours, and to about 0.03 electron. In our tests such counts followed large changes of a gradient, but not always those of about 10%.", "At Li, Vzz is under 0.005 in size, and is counted as zero.", "At Pb and Mn, a coarser mesh of k-points may change the gradient by up to a quarter, or by 0.04 × 10²¹ V/m² where it is small.", "The remaining notes are on the crystal's structure and ground state.", "The Mn ions lie on a symmetry axis and, by a rough count from the net moment, may have their d level partly filled. Uniform strains that split it led to no clearly lower state, but no run started from a Jahn–Teller distortion that alternates from ion to ion. So r²SCAN+U could have missed a gap that needs such a distortion, or an order of the orbitals or charges.", "The electrons with a U may settle in several states, and this is the lowest that a search found in this cell.", "The crystal comes out as a metal with its U, which suits insulators: a U favours moments, and an order of charges or orbitals that would open a gap can be missed."]}, "run_times": {"this_property": ["r²SCAN+U single point with electric field gradients, 2 runs (18 atoms, spin-polarised): 37 s (256 k-points) and 93 s (600 k-points) on 16 vCPUs (Intel Xeon).", "r²SCAN+U single point (18 atoms, 256 k-points, spin-polarised): 59 s on 16 vCPUs (Intel Xeon).", "Together these used 50 vCPU-minutes."]}}